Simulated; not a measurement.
{"title": "Diffusion of Na through Ti₅Si₃, by Ti vacancies", "series": ["Guests in Ti₅Si₃, on the Ti site", "Na in silicides, on a metal's site"], "method": "Plane-wave PAW DFT in our DFT code, in a neutral periodic cell of the ideal crystal, of fixed size, at 0 K, with no zero-point energy or spin–orbit coupling. The learned potential PET-OMat-S 1.0 proposed starting structures, and gives none of the values. r²SCAN relaxed them with quicker settings: a 2×2×2 k-mesh, a smearing of 0.2 eV, coarser grids, larger cores for a host's late metals, and plane waves that fade out around 390 eV. r²SCAN's energies are single points at those structures, on a 5×5×5 mesh (interpolated from a coarser one) with that cutoff at 390 eV and a search for lower electronic and magnetic states, and are extrapolated from a smearing of 0.1 eV to none. PBEsol, RPBE and optB86b-vdW gave single points on the coarse mesh, with spin only where r²SCAN has moments and with those structures stretched to each one's own lattice, and take r²SCAN's correction for the mesh.", "search": "The potential found 25 forms and tried 98 paths between them. r²SCAN then made 16 relaxations, screened the saddles that could matter by single points, and made 6 climbing-image elastic bands, from bent starts. No saddle's vibrations were calculated. The search allows one vacancy, within 5.7 Å of the guest, and at most one host atom on a wrong site, so it leaves out clusters of vacancies. This is diffusion through the perfect lattice, while in a real film grain boundaries are often much faster.", "definitions": "The migration barrier is the highest saddle of the lowest path found on which the guest can travel without end, over the defect's lowest form. The pair has to travel as a whole, so the vacancy must also get round the guest, or leave it and come back. A binding energy is positive where the two attract. The activation energies are the highest saddle over the lone guest on its site, with and without the cost of making the vacancy, and hold at low temperature while few guests are paired. But where a vacancy costs less than the binding energy, most guests on these sites are paired in equilibrium, so the one with equilibrium vacancies counts from the pair, and equals the migration barrier. Clusters aren't allowed for. A guest that prefers another sort of site has to pay that difference too. A removed host atom goes to a reservoir at either of two limits. Each is where the host meets that pure element (hexagonal close-packed Ti; diamond-cubic Si) or, if that comes first, where the other element's vacancies cost nothing. Each method has its own limits, which are named as in r²SCAN. These are outer bounds, which ignore antisites, the host's other compounds and any that the guest would form. A relaxation volume is by how much the defect would swell the crystal at a fixed shape (which the bulk modulus also assumes), and directions are on the conventional cell's three axes.", "known_errors": "Against measurements, the main method's activation energies with equilibrium vacancies, taken at a pure element's chemical potential or midway between the two and not at these records' narrower limits, were 51% off on average (2.25 eV, and at worst 101% too high, for Mo in MoSi₂) for 10 cases in TiC, ZrC, NbC, NiAl, MoSi₂, TiSi₂, CoSi₂ and TiN, and 9 were too high. That misses our mark for the values. The other functionals erred alike. The cell's size and the search's limits explain a part. The rest, which wasn't tested, is probably that real samples are off stoichiometry, and diffuse by clusters of defects or along boundaries. So diffusion in a real film may be many decades faster. The barrier wasn't checked apart from the other terms. In tests, a final mesh 1.6 times as dense moved 9 barriers by 0.01 eV on average (0.4% of their size, and 0.03 eV at most), and 21 vacancies' formation energies by 0.03 eV on average (1.4% of their size, and 0.13 eV at most). Cells of twice the size moved 14 barriers by 0.09 eV on average (3.0% of their size, and 0.39 eV at most), and 12 vacancies' formation energies by 0.07 eV on average (2.3% of their size, and 0.29 eV at most). VASP in our DFT code's place moved 7 barriers by 0.01 eV on average (0.3% of their size, and 0.02 eV at most), and 4 vacancies' formation energies by 0.01 eV on average (0.3% of their size, and 0.02 eV at most). The search can miss a lower path or form. Of 53 routes that a test searched again, twice as hard and with other potentials, 4 ended with a saddle or a resting form over 0.1 eV lower, and 2 with one that much higher, by up to 23% of the barrier. Binding energies are less sure in proportion. The denser mesh moved 7 of them by 0.03 eV on average (9% of their size, and 0.06 eV at most), and the larger cells moved 10 by 0.04 eV (10%, and 0.14 eV at most).", "host": {"name": "Ti₅Si₃", "structure": "Mn₅Si₃ type", "space_group": "P6_3/mcm (193)", "r²SCAN lattice constants, Å": [7.444, 7.444, 5.113], "r²SCAN bulk modulus, GPa": 148, "supercell": "144 sites, at least 12.89 Å from their images", "formation energy, eV per atom": {"r²SCAN": -0.81, "PBEsol": -0.84, "RPBE": -0.75, "optB86b-vdW": -0.78}, "r²SCAN chemical potentials, in eV from the pure elements'": {"Ti-rich": {"Ti": 0.0, "Si": -2.17}, "Si-rich": {"Ti": -1.3, "Si": 0.0}}}, "values": {"migration barrier, eV": {"r²SCAN": 2.84, "PBEsol": 2.76, "RPBE": 2.58, "optB86b-vdW": 2.71}, "vacancy's formation energy, eV": {"against pure Ti": {"r²SCAN": 2.87, "PBEsol": 3.0, "RPBE": 2.67, "optB86b-vdW": 2.82}, "Ti-rich": {"r²SCAN": 2.87, "PBEsol": 3.0, "RPBE": 2.67, "optB86b-vdW": 2.82}, "Si-rich": {"r²SCAN": 1.56, "PBEsol": 1.66, "RPBE": 1.47, "optB86b-vdW": 1.58}}, "activation energy with equilibrium vacancies, eV": {"Ti-rich": {"r²SCAN": 5.52, "PBEsol": 5.58, "RPBE": 5.08, "optB86b-vdW": 5.36}, "Si-rich": {"r²SCAN": 4.22, "PBEsol": 4.23, "RPBE": 3.88, "optB86b-vdW": 4.12}}, "binding energy of the lowest pair, eV": {"r²SCAN": 0.18, "PBEsol": 0.19, "RPBE": 0.17, "optB86b-vdW": 0.17}, "activation energy at a fixed concentration of vacancies, eV": {"r²SCAN": 2.66, "PBEsol": 2.57, "RPBE": 2.41, "optB86b-vdW": 2.53}, "the path's highest hop that moves the guest": {"in which": "the guest moves 2.76 Å", "its top over the lowest pair, eV": {"r²SCAN": 1.2, "PBEsol": 1.16, "RPBE": 1.08, "optB86b-vdW": 1.14}}, "directions": "That barrier is for travel along [0 0 1] or any equivalent. A vacancy that goes further than 5.7 Å from the guest wasn't tried, and might open more directions at that barrier.", "migration barrier in all three dimensions (an upper bound), eV": {"r²SCAN": 3.37, "PBEsol": 3.34, "RPBE": 3.16, "optB86b-vdW": 3.25}, "agreement": "r²SCAN, PBEsol, RPBE and optB86b-vdW put the migration barrier from 2.58 to 2.84 eV, a spread of 9% of r²SCAN's value."}, "rates": {"about": "Each is log₁₀ of a rate in s⁻¹, as ν exp(−E/kT) with that functional's energy. ν is 5.4 THz, the frequency in a sine-shaped well of the limiting hop's r²SCAN height, length and mass. That leaves out the entropy and the number of equivalent hops, which can add two or more decades, and an error of 0.1 eV is 0.75 decades at 400 °C.", "one pair's passages over the highest saddle": {"100 °C": {"r²SCAN": -25.6, "PBEsol": -24.5, "RPBE": -22.2, "optB86b-vdW": -23.8}, "400 °C": {"r²SCAN": -8.5, "PBEsol": -7.9, "RPBE": -6.6, "optB86b-vdW": -7.5}, "800 °C": {"r²SCAN": -0.6, "PBEsol": -0.2, "RPBE": 0.6, "optB86b-vdW": 0.0}}}, "the lowest form, in r²SCAN": {"form": "The guest is on a site of Ti, 0.17 Å from its centre. Empty site: Ti (3.2 Å from the guest).", "guest's nearest atoms' distances, Å": {"Si": [2.64, 2.65, 2.9, 2.93, 2.96], "Ti": [3.1, 3.13, 3.14, 3.15, 3.16, 3.18, 3.21, 3.21, 3.22]}, "guest's moment, μB": 0.0, "relaxation volume, Å³": 1.8, "atoms around the guest (x y z from it, Å)": "Si -2.38 -1.13 -0.04; Si 2.18 1.52 -0.06; Si 0.59 -1.10 2.62; Si 1.43 -2.56 0.01; Si 0.61 -1.07 -2.70; Ti 0.09 3.10 -0.04; Ti 0.99 1.47 2.58; Ti -2.78 1.46 -0.04; Ti 2.83 -0.72 -1.18; Ti -1.81 -0.16 2.58; Ti 1.00 1.47 -2.63; Ti -1.80 -0.14 -2.65; Ti -0.85 -2.83 1.26; Ti -0.82 -2.82 -1.32"}, "the highest saddle, in r²SCAN": {"on a hop in which": "an atom of Ti moves 3.1 Å", "that atom's nearest atoms' distances, Å": {"Si": [2.41, 2.43, 2.43], "Ti": [2.63], "Na": [2.71]}, "guest's nearest atoms' distances, Å": {"Si": [2.6, 2.74, 2.91, 2.98, 3.32], "Ti": [2.71, 3.02, 3.04, 3.04, 3.15, 3.2, 3.21, 3.23, 3.34]}, "guest's moment, μB": 0.0, "relaxation volume, Å³": 8.8, "atoms around the guest (x y z from it, Å)": "Si -2.28 -1.24 0.14; Ti 2.01 0.33 1.80; Si 2.26 1.52 -0.29; Si 0.72 -1.16 -2.57; Si 1.55 -2.53 0.25; Ti -2.69 1.37 0.13; Ti 0.20 3.03 0.09; Ti -1.70 -0.25 -2.51; Ti 1.09 1.40 -2.60; Ti -0.69 -2.90 -1.15; Ti 2.93 -0.80 -1.05; Ti -1.68 -0.24 2.75; Si 0.66 -1.34 2.96; Ti -0.73 -2.92 1.44"}, "path": {"about": "Energies here are r²SCAN's with the quicker settings, over form A, which is the lowest with the final ones. These hops can be repeated without end, and each round advances the guest by 2.56 Å along [0 0 1] on average.", "forms": {"A": {"energy, eV": 0.0, "form": "The guest is on a site of Ti, 0.17 Å from its centre. Empty site: Ti (3.2 Å from the guest)."}, "B": {"energy, eV": 0.67, "form": "The guest is on a site of Ti, 0.29 Å from its centre. Empty site: Ti (3.0 Å from the guest)."}}, "hops": [{"from": "A", "to": "B", "in which": "an atom of Ti moves 3.1 Å", "top, eV": 2.8}, {"from": "B", "to": "B", "in which": "the guest moves 2.76 Å", "top, eV": 1.19}, {"from": "B", "to": "A", "in which": "an atom of Ti moves 3.1 Å", "top, eV": 2.8}, {"from": "A", "to": "A", "in which": "an atom of Ti moves 2.28 Å", "top, eV": 1.45}]}, "run_times": ["r²SCAN relaxation of the perfect supercell, in our DFT code (144 atoms): 132 s on 16 vCPUs (AMD EPYC).", "r²SCAN single points at the full cutoff, on the fine mesh with a search for lower electronic states, and on the coarse mesh, in our DFT code, 8 runs (143 to 144 atoms): 1,128 to 5,617 s each on 32 vCPUs (AMD EPYC, Intel Xeon).", "single points in PBEsol, RPBE, optB86b-vdW, in our DFT code, 4 runs (143 to 144 atoms): 193 to 9,436 s each on 8 vCPUs (AMD EPYC, Intel Xeon).", "relaxations of a reference crystal or molecule in each functional, in our DFT code, 8 runs (2 to 16 atoms): 5 to 34 s each on 8 vCPUs (AMD EPYC).", "a search for forms and paths with the learned potential PET-OMat-S 1.0, which only proposes structures (143 atoms): 660 s on 8 vCPUs (AMD EPYC).", "a stretch of the search for the lowest path, which is many r²SCAN relaxations and elastic bands, in our DFT code, 3 runs (143 atoms): 104 to 3,287 s each on 16 vCPUs (AMD EPYC, Intel Xeon).", "a search for single sites' forms with the learned potential PET-OMat-S 1.0, which only proposes structures, 2 runs (143 to 144 atoms): 72 to 348 s each on 4 vCPUs (AMD EPYC).", "r²SCAN relaxations of one site, in our DFT code, 2 runs (143 to 144 atoms): 188 to 1,267 s each on 8 vCPUs (AMD EPYC)."]}